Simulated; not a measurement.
{"material": "amorphous Si₀.₇Zn₀.₃O₁.₇ on 4H-SiC", "family": "amorphous insulators on GaN and silicon carbide", "design": {"channel": "4H-SiC", "host": "Si", "guest": "Zn", "share": 0.3, "nitrogen": 0}, "what": "one periodic stack of amorphous Si₀.₇Zn₀.₃O₁.₇ and 4H-SiC(0001), with two interfaces", "formula": "Zn12C120H24O80Si148", "method": "Quenched from the melt with the learned potential PET-MAD, and partly relaxed in r²SCAN with the channel's inner planes held. The barriers use this stack's line-up, HSE06 edges for the channel, and dielectric-dependent PBE0 edges for the vibrating glass. The channel is two mirrored halves, whose backs are capped with hydrogen and face each other across a gap.", "check_against_measurements": {"summary": "Barriers for holes were compared with 18 photoemission values from three groups, mostly of simple oxides on GaN. A change of insulator within one group's values was 0.63 eV off, against 1.03 eV for predicting no change, but among the metal oxides alone it was hardly better than predicting no change. Barriers for electrons failed the same check (1.6 eV off, no better than no change), and oxynitrides, the interface's own dipole and the other properties are unchecked.", "properties": {"barrier for holes": {"bar": "missed, with an error in a change of 0.63 eV, where 0.5 was allowed and predicting no change gives 1.03", "least_change_taken_as_resolved": "0.65 eV"}}, "failed": {"barrier for electrons": "an error in a change of 1.63 eV, against a bar of 0.50 and 1.60 for predicting no change"}}, "known_limit": "Against 12 measured cases on GaN and SiC, ten of this method's conduction edges were within about 0.8 eV, as often high as low. MgO's was about 3 eV too low, and that of an oxide of Al and Ti 1.5 eV too high. So a change in the barrier for electrons between insulators was no better than predicting none.", "caveats": ["By our own rule, a cell is partly crystallised if its cations' strongest Bragg peak is over half a perfect crystal's. Glassy ones have 0.15 to 0.4 of it, and some lie between.", "The hybrid's gaps of these glasses can miss those of real films by about 2 eV either way. Silica's is 9.9 eV against a measured 8.9 (Afanas'ev and Stesmans, 2000), and MgO's barriers on GaN are 2.3 eV for holes and 0.1 for electrons, against a measured 1.2 and 2.8 (Supardan and colleagues, 2019)."], "against_photoemission": "This very pair wasn't compared. In the check's SiO₂ on 4H-SiC, the insulator's conduction edge over the channel's valence edge is 0.13 eV above one group's measured value, and the barrier for holes is 0.88 eV above one group's measured value. This design may miss by another amount.", "quench_ps": 13.8, "partly_crystallised": false, "strongest_bragg_peak_of_the_cations": 0.204, "barriers_ev": {"electrons": 1.437, "holes": 3.026}, "r2scan_gap_at_one_k_point_ev": 2.403, "largest_force_left_ev_angstrom": 0.071, "structure_from_learned_potential": {"lattice_angstrom": [[9.228, 5.328, 0.0], [-9.228, 5.328, 0.0], [0.0, 0.0, 45.624]], "sites_fractional": [["Si", 0.9986, 0.5008, 0.6011], ["Si", 0.1643, 0.8311, 0.6014], ["Si", 0.9974, 0.9954, 0.6006], ["Si", 0.1707, 0.3264, 0.6005], ["Si", 0.3314, 0.663, 0.6002], ["Si", 0.3381, 0.1616, 0.6015], ["Si", 0.4976, 0.503, 0.601], ["Si", 0.6697, 0.834, 0.6009], ["Si", 0.4983, 0.9955, 0.603], ["Si", 0.6686, 0.333, 0.5992], ["Si", 0.8321, 0.6658, 0.598], ["Si", 0.8312, 0.1626, 0.5994], ["C", 0.1656, 0.6648, 0.5877], ["C", 0.3334, 0.9953, 0.5873], ["C", 0.1692, 0.1609, 0.5871], ["C", 0.3313, 0.4975, 0.5864], ["C", 0.4996, 0.8307, 0.5879], ["C", 0.5006, 0.3349, 0.5881], ["C", 0.6649, 0.6659, 0.5865], ["C", 0.8334, 0.9983, 0.5859], ["C", 0.6633, 0.1637, 0.5871], ["C", 0.8343, 0.4983, 0.5855], ["C", 0.9998, 0.8313, 0.5863], ["C", 0.0028, 0.3335, 0.5886], ["Si", 0.1663, 0.6663, 0.5457], ["Si", 0.3333, 0.9991, 0.5459], ["Si", 0.1673, 0.1654, 0.5457], ["Si", 0.3329, 0.4996, 0.5452], ["Si", 0.5, 0.8333, 0.546], ["Si", 0.4997, 0.3337, 0.5458], ["Si", 0.6659, 0.6666, 0.5452], ["Si", 0.8332, 0.9994, 0.5452], ["Si", 0.6653, 0.1656, 0.5456], ["Si", 0.8338, 0.4995, 0.5447], ["Si", 0.0004, 0.8335, 0.5453], ["Si", 0.0008, 0.3338, 0.546], ["C", 0.1667, 0.5, 0.5318], ["C", 0.3333, 0.8333, 0.5318], ["C", 0.1667, 1.0, 0.5318], ["C", 0.3333, 0.3333, 0.5318], ["C", 0.5, 0.6667, 0.5318], ["C", 0.5, 0.1667, 0.5318], ["C", 0.6667, 0.5, 0.5318], ["C", 0.8333, 0.8333, 0.5318], ["C", 0.6667, 1.0, 0.5318], ["C", 0.8333, 0.3333, 0.5318], ["C", 0.0, 0.6667, 0.5318], ["C", 0.0, 0.1667, 0.5318], ["Si", 0.1667, 0.5, 0.4903], ["Si", 0.3333, 0.8333, 0.4903], ["Si", 0.1667, 1.0, 0.4903], ["Si", 0.3333, 0.3333, 0.4903], ["Si", 0.5, 0.6667, 0.4903], ["Si", 0.5, 0.1667, 0.4903], ["Si", 0.6667, 0.5, 0.4903], ["Si", 0.8333, 0.8333, 0.4903], ["Si", 0.6667, 1.0, 0.4903], ["Si", 0.8333, 0.3333, 0.4903], ["Si", 0.0, 0.6667, 0.4903], ["Si", 0.0, 0.1667, 0.4903], ["C", 0.1667, 0.6667, 0.4765], ["C", 0.3333, 0.0, 0.4765], ["C", 0.1667, 0.1667, 0.4765], ["C", 0.3333, 0.5, 0.4765], ["C", 0.5, 0.8333, 0.4765], ["C", 0.5, 0.3333, 0.4765], ["C", 0.6667, 0.6667, 0.4765], ["C", 0.8333, 0.0, 0.4765], ["C", 0.6667, 0.1667, 0.4765], ["C", 0.8333, 0.5, 0.4765], ["C", 0.0, 0.8333, 0.4765], ["C", 0.0, 0.3333, 0.4765], ["Si", 0.1667, 0.6667, 0.4351], ["Si", 0.3333, 0.0, 0.4351], ["Si", 0.1667, 0.1667, 0.4351], ["Si", 0.3333, 0.5, 0.4351], ["Si", 0.5, 0.8333, 0.4351], ["Si", 0.5, 0.3333, 0.4351], ["Si", 0.6667, 0.6667, 0.4351], ["Si", 0.8333, 0.0, 0.4351], ["Si", 0.6667, 0.1667, 0.4351], ["Si", 0.8333, 0.5, 0.4351], ["Si", 0.0, 0.8333, 0.4351], ["Si", 0.0, 0.3333, 0.4351], ["C", 1.0, 0.5, 0.4214], ["C", 0.1667, 0.8333, 0.4214], ["C", 0.0, 0.0, 0.4214], ["C", 0.1667, 0.3333, 0.4214], ["C", 0.3333, 0.6667, 0.4214], ["C", 0.3333, 0.1667, 0.4214], ["C", 0.5, 0.5, 0.4214], ["C", 0.6667, 0.8333, 0.4214], ["C", 0.5, 1.0, 0.4214], ["C", 0.6667, 0.3333, 0.4214], ["C", 0.8333, 0.6667, 0.4214], ["C", 0.8333, 0.1667, 0.4214], ["Si", 1.0, 0.5, 0.3799], ["Si", 0.1667, 0.8333, 0.3799], ["Si", 0.0, 0.0, 0.3799], ["Si", 0.1667, 0.3333, 0.3799], ["Si", 0.3333, 0.6667, 0.3799], ["Si", 0.3333, 0.1667, 0.3799], ["Si", 0.5, 0.5, 0.3799], ["Si", 0.6667, 0.8333, 0.3799], ["Si", 0.5, 1.0, 0.3799], ["Si", 0.6667, 0.3333, 0.3799], ["Si", 0.8333, 0.6667, 0.3799], ["Si", 0.8333, 0.1667, 0.3799], ["C", 0.1667, 0.6667, 0.3661], ["C", 0.3333, 0.0, 0.3661], ["C", 0.1667, 0.1667, 0.3661], ["C", 0.3333, 0.5, 0.3661], ["C", 0.5, 0.8333, 0.3661], ["C", 0.5, 0.3333, 0.3661], ["C", 0.6667, 0.6667, 0.3661], ["C", 0.8333, 0.0, 0.3661], ["C", 0.6667, 0.1667, 0.3661], ["C", 0.8333, 0.5, 0.3661], ["C", 0.0, 0.8333, 0.3661], ["C", 0.0, 0.3333, 0.3661], ["H", 0.1667, 0.6667, 0.3426], ["H", 0.3333, 0.0, 0.3426], ["H", 0.1667, 0.1667, 0.3426], ["H", 0.3333, 0.5, 0.3426], ["H", 0.5, 0.8333, 0.3426], ["H", 0.5, 0.3333, 0.3426], ["H", 0.6667, 0.6667, 0.3426], ["H", 0.8333, 0.0, 0.3426], ["H", 0.6667, 0.1667, 0.3426], ["H", 0.8333, 0.5, 0.3426], ["H", 0.0, 0.8333, 0.3426], ["H", 0.0, 0.3333, 0.3426], ["Si", 0.0092, 0.5086, 0.9977], ["Si", 0.1641, 0.8381, 0.0001], ["Si", 0.002, 0.0096, 0.9999], ["Si", 0.1723, 0.3385, 0.0013], ["Si", 0.334, 0.6759, 0.9995], ["Si", 0.3365, 0.1706, 0.0008], ["Si", 0.5054, 0.5133, 0.0022], ["Si", 0.6686, 0.8376, 0.9995], ["Si", 0.5029, 0.0063, 0.0], ["Si", 0.6617, 0.3406, 0.9979], ["Si", 0.8325, 0.6739, 0.9989], ["Si", 0.8333, 0.1788, 0.9984], ["C", 0.1675, 0.6725, 0.0139], ["C", 0.3336, 0.0039, 0.0141], ["C", 0.1703, 0.171, 0.0142], ["C", 0.3353, 0.5086, 0.0139], ["C", 0.5023, 0.8378, 0.0133], ["C", 0.4996, 0.3402, 0.014], ["C", 0.6713, 0.675, 0.0156], ["C", 0.8334, 0.0088, 0.0122], ["C", 0.6677, 0.1765, 0.0131], ["C", 0.8362, 0.5046, 0.0105], ["C", 0.9981, 0.8393, 0.0132], ["C", 0.0037, 0.3397, 0.0128], ["Si", 0.1667, 0.6674, 0.0551], ["Si", 0.3333, 0.0005, 0.0552], ["Si", 0.1673, 0.1669, 0.0555], ["Si", 0.3336, 0.5019, 0.0554], ["Si", 0.5003, 0.8337, 0.0549], ["Si", 0.5001, 0.3341, 0.0554], ["Si", 0.6679, 0.6684, 0.0559], ["Si", 0.833, 0.0015, 0.0545], ["Si", 0.667, 0.1688, 0.0547], ["Si", 0.834, 0.5006, 0.0539], ["Si", 0.9992, 0.8342, 0.0548], ["Si", 0.0002, 0.3345, 0.0547], ["C", 0.1667, 0.5, 0.0689], ["C", 0.3333, 0.8333, 0.0689], ["C", 0.1667, 1.0, 0.0689], ["C", 0.3333, 0.3333, 0.0689], ["C", 0.5, 0.6667, 0.0689], ["C", 0.5, 0.1667, 0.0689], ["C", 0.6667, 0.5, 0.0689], ["C", 0.8333, 0.8333, 0.0689], ["C", 0.6667, 1.0, 0.0689], ["C", 0.8333, 0.3333, 0.0689], ["C", 0.0, 0.6667, 0.0689], ["C", 0.0, 0.1667, 0.0689], ["Si", 0.1667, 0.5, 0.1104], ["Si", 0.3333, 0.8333, 0.1104], ["Si", 0.1667, 1.0, 0.1104], ["Si", 0.3333, 0.3333, 0.1104], ["Si", 0.5, 0.6667, 0.1104], ["Si", 0.5, 0.1667, 0.1104], ["Si", 0.6667, 0.5, 0.1104], ["Si", 0.8333, 0.8333, 0.1104], ["Si", 0.6667, 1.0, 0.1104], ["Si", 0.8333, 0.3333, 0.1104], ["Si", 0.0, 0.6667, 0.1104], ["Si", 0.0, 0.1667, 0.1104], ["C", 0.1667, 0.6667, 0.1242], ["C", 0.3333, 0.0, 0.1242], ["C", 0.1667, 0.1667, 0.1242], ["C", 0.3333, 0.5, 0.1242], ["C", 0.5, 0.8333, 0.1242], ["C", 0.5, 0.3333, 0.1242], ["C", 0.6667, 0.6667, 0.1242], ["C", 0.8333, 0.0, 0.1242], ["C", 0.6667, 0.1667, 0.1242], ["C", 0.8333, 0.5, 0.1242], ["C", 0.0, 0.8333, 0.1242], ["C", 0.0, 0.3333, 0.1242], ["Si", 0.1667, 0.6667, 0.1656], ["Si", 0.3333, 0.0, 0.1656], ["Si", 0.1667, 0.1667, 0.1656], ["Si", 0.3333, 0.5, 0.1656], ["Si", 0.5, 0.8333, 0.1656], ["Si", 0.5, 0.3333, 0.1656], ["Si", 0.6667, 0.6667, 0.1656], ["Si", 0.8333, 0.0, 0.1656], ["Si", 0.6667, 0.1667, 0.1656], ["Si", 0.8333, 0.5, 0.1656], ["Si", 0.0, 0.8333, 0.1656], ["Si", 0.0, 0.3333, 0.1656], ["C", 1.0, 0.5, 0.1792], ["C", 0.1667, 0.8333, 0.1792], ["C", 0.0, 0.0, 0.1792], ["C", 0.1667, 0.3333, 0.1792], ["C", 0.3333, 0.6667, 0.1792], ["C", 0.3333, 0.1667, 0.1792], ["C", 0.5, 0.5, 0.1792], ["C", 0.6667, 0.8333, 0.1792], ["C", 0.5, 1.0, 0.1792], ["C", 0.6667, 0.3333, 0.1792], ["C", 0.8333, 0.6667, 0.1792], ["C", 0.8333, 0.1667, 0.1792], ["Si", 1.0, 0.5, 0.2207], ["Si", 0.1667, 0.8333, 0.2207], ["Si", 0.0, 0.0, 0.2207], ["Si", 0.1667, 0.3333, 0.2207], ["Si", 0.3333, 0.6667, 0.2207], ["Si", 0.3333, 0.1667, 0.2207], ["Si", 0.5, 0.5, 0.2207], ["Si", 0.6667, 0.8333, 0.2207], ["Si", 0.5, 1.0, 0.2207], ["Si", 0.6667, 0.3333, 0.2207], ["Si", 0.8333, 0.6667, 0.2207], ["Si", 0.8333, 0.1667, 0.2207], ["C", 0.1667, 0.6667, 0.2346], ["C", 0.3333, 0.0, 0.2346], ["C", 0.1667, 0.1667, 0.2346], ["C", 0.3333, 0.5, 0.2346], ["C", 0.5, 0.8333, 0.2346], ["C", 0.5, 0.3333, 0.2346], ["C", 0.6667, 0.6667, 0.2346], ["C", 0.8333, 0.0, 0.2346], ["C", 0.6667, 0.1667, 0.2346], ["C", 0.8333, 0.5, 0.2346], ["C", 0.0, 0.8333, 0.2346], ["C", 0.0, 0.3333, 0.2346], ["H", 0.1667, 0.6667, 0.258], ["H", 0.3333, 0.0, 0.258], ["H", 0.1667, 0.1667, 0.258], ["H", 0.3333, 0.5, 0.258], ["H", 0.5, 0.8333, 0.258], ["H", 0.5, 0.3333, 0.258], ["H", 0.6667, 0.6667, 0.258], ["H", 0.8333, 0.0, 0.258], ["H", 0.6667, 0.1667, 0.258], ["H", 0.8333, 0.5, 0.258], ["H", 0.0, 0.8333, 0.258], ["H", 0.0, 0.3333, 0.258], ["O", 0.7034, 0.5921, 0.789], ["Si", 0.7055, 0.6688, 0.7584], ["O", 0.7983, 0.8441, 0.7626], ["Si", 0.5361, 0.1128, 0.8991], ["O", 0.1044, 0.1467, 0.68], ["O", 0.2775, 0.7409, 0.699], ["O", 0.051, 0.5455, 0.8494], ["O", 0.8122, 0.3013, 0.7381], ["O", 0.5082, 0.6977, 0.6803], ["O", 0.4016, 0.3779, 0.9273], ["O", 0.3235, 0.65, 0.6369], ["O", 0.9006, 0.34, 0.9094], ["O", 0.4881, 0.0401, 0.8132], ["O", 0.3508, 0.1725, 0.9634], ["Si", 0.2035, 0.6416, 0.7288], ["O", 0.5346, 0.3253, 0.8083], ["O", 0.8835, 0.9294, 0.8156], ["Si", 0.2373, 0.2974, 0.6701], ["O", 0.4816, 0.5198, 0.6368], ["Si", 0.9432, 0.3262, 0.7181], ["O", 0.9856, 0.9114, 0.9169], ["O", 0.5236, 0.1735, 0.7621], ["O", 0.685, 0.9729, 0.8403], ["O", 0.6422, 0.6521, 0.9148], ["O", 0.7496, 0.5102, 0.8422], ["Zn", 0.0975, 0.9528, 0.6644], ["Si", 0.2447, 0.3592, 0.933], ["O", 0.194, 0.7577, 0.8088], ["O", 0.8679, 0.0743, 0.9206], ["Zn", 0.8824, 0.456, 0.821], ["O", 0.0165, 0.039, 0.9648], ["O", 0.5047, 0.0108, 0.9653], ["Si", 0.8198, 0.5073, 0.6488], ["O", 0.5257, 0.5385, 0.9669], ["O", 0.3815, 0.2949, 0.681], ["O", 0.2756, 0.4595, 0.6802], ["Zn", 0.1231, 0.2512, 0.8699], ["O", 0.8792, 0.6429, 0.8924], ["O", 0.6766, 0.8305, 0.6363], ["Si", 0.8458, 0.6862, 0.6992], ["O", 0.651, 0.0958, 0.9174], ["O", 0.6919, 0.3534, 0.6357], ["O", 0.5041, 0.9973, 0.6386], ["O", 0.8223, 0.6462, 0.6336], ["O", 0.1695, 0.6966, 0.9143], ["O", 0.6632, 0.9682, 0.684], ["Zn", 0.1301, 0.6924, 0.6682], ["Si", 0.1265, 0.1858, 0.7447], ["Si", 0.8394, 0.9718, 0.846], ["O", 0.0208, 0.7798, 0.6932], ["O", 0.5381, 0.5986, 0.748], ["Si", 0.633, 0.4944, 0.818], ["O", 0.298, 0.5969, 0.7491], ["O", 0.1526, 0.067, 0.7299], ["O", 0.0607, 0.504, 0.7162], ["O", 0.8233, 0.154, 0.6343], ["O", 0.2832, 0.3379, 0.7463], ["O", 0.3008, 0.7888, 0.8624], ["Si", 0.5621, 0.1975, 0.7956], ["O", 0.1559, 0.8262, 0.637], ["Zn", 0.1792, 0.914, 0.7237], ["O", 0.2192, 0.4879, 0.9208], ["Zn", 0.6245, 0.2344, 0.7274], ["Si", 0.999, 0.0548, 0.9304], ["O", 0.7257, 0.2375, 0.8142], ["Zn", 0.9426, 0.1425, 0.6637], ["O", 0.3228, 0.678, 0.9631], ["O", 0.8089, 0.6753, 0.9633], ["O", 0.9767, 0.5173, 0.6386], ["O", 0.8346, 0.2082, 0.9632], ["O", 0.1552, 0.8361, 0.9649], ["O", 0.1644, 0.7502, 0.7492], ["Si", 0.2354, 0.8279, 0.8898], ["Si", 0.6264, 0.0853, 0.8351], ["O", 0.1871, 0.337, 0.9659], ["Zn", 0.4414, 0.9025, 0.6775], ["Si", 0.4828, 0.2977, 0.9422], ["Si", 0.2089, 0.6723, 0.8368], ["O", 0.0407, 0.1066, 0.7754], ["O", 0.9849, 0.9864, 0.6357], ["Si", 0.953, 0.815, 0.888], ["O", 0.5149, 0.2419, 0.9114], ["O", 0.0245, 0.2403, 0.7292], ["Si", 0.669, 0.829, 0.672], ["O", 0.7836, 0.7873, 0.686], ["O", 0.9543, 0.5585, 0.7854], ["Zn", 0.9484, 0.5081, 0.8886], ["O", 0.6294, 0.3481, 0.962], ["O", 0.8944, 0.2764, 0.6843], ["O", 0.7995, 0.53, 0.6828], ["O", 0.1902, 0.3149, 0.6357], ["Si", 0.3697, 0.4987, 0.8288], ["O", 0.5445, 0.5597, 0.8371], ["O", 0.0409, 0.5209, 0.9616], ["Si", 0.6646, 0.6733, 0.9489], ["Si", 0.0773, 0.722, 0.7826], ["Zn", 0.6805, 0.5954, 0.8776], ["Si", 0.3963, 0.5782, 0.6582], ["Si", 0.1851, 0.5972, 0.9408], ["O", 0.3694, 0.4701, 0.7939], ["Si", 0.4063, 0.1615, 0.6721], ["O", 0.2954, 0.9999, 0.6844], ["O", 0.0341, 0.8489, 0.7813], ["O", 0.2869, 0.3708, 0.8512], ["Zn", 0.33, 0.9653, 0.9487], ["O", 0.3613, 0.1565, 0.6369], ["O", 0.8403, 0.8423, 0.8673], ["Si", 0.3707, 0.4996, 0.7592], ["O", 0.6706, 0.8187, 0.9636], ["O", 0.9421, 0.1271, 0.8589], ["O", 0.3205, 0.6177, 0.8293], ["O", 0.3712, 0.9695, 0.9054], ["Si", 0.8179, 0.1924, 0.9275], ["O", 0.1387, 0.2045, 0.9154], ["O", 0.1187, 0.8685, 0.8769], ["O", 0.7916, 0.6376, 0.7323], ["Si", 0.9436, 0.936, 0.7831], ["O", 0.5616, 0.1961, 0.6862], ["O", 0.5812, 0.1326, 0.8653], ["Zn", 0.7006, 0.1627, 0.665]]}, "structure_after_r2scan": {"lattice_angstrom": [[9.228, 5.328, 0.0], [-9.228, 5.328, 0.0], [0.0, 0.0, 45.624]], "sites_fractional": [["Si", 0.9986, 0.4984, 0.601], ["Si", 0.1654, 0.8298, 0.6015], ["Si", 0.9981, 0.9936, 0.6005], ["Si", 0.1708, 0.3239, 0.6009], ["Si", 0.3325, 0.6607, 0.6008], ["Si", 0.3388, 0.1597, 0.6015], ["Si", 0.4975, 0.4995, 0.6006], ["Si", 0.6702, 0.8315, 0.6015], ["Si", 0.4993, 0.994, 0.6031], ["Si", 0.6685, 0.3315, 0.5992], ["Si", 0.8324, 0.6642, 0.5982], ["Si", 0.8308, 0.1611, 0.5998], ["C", 0.1667, 0.6631, 0.5881], ["C", 0.334, 0.9939, 0.5874], ["C", 0.1696, 0.1594, 0.5872], ["C", 0.331, 0.4952, 0.5866], ["C", 0.5005, 0.8286, 0.5883], ["C", 0.5005, 0.3325, 0.5879], ["C", 0.6653, 0.6641, 0.5868], ["C", 0.8334, 0.9967, 0.5864], ["C", 0.664, 0.1627, 0.5872], ["C", 0.8346, 0.4971, 0.5855], ["C", 0.0002, 0.8295, 0.5864], ["C", 0.0029, 0.3314, 0.5888], ["Si", 0.1666, 0.666, 0.5459], ["Si", 0.3333, 0.9988, 0.546], ["Si", 0.1674, 0.165, 0.5457], ["Si", 0.3327, 0.4991, 0.5454], ["Si", 0.5002, 0.8328, 0.5462], ["Si", 0.4997, 0.3332, 0.5458], ["Si", 0.666, 0.6665, 0.5454], ["Si", 0.833, 0.9989, 0.5454], ["Si", 0.6654, 0.1654, 0.5457], ["Si", 0.8339, 0.4994, 0.5448], ["Si", 0.0005, 0.8332, 0.5453], ["Si", 0.001, 0.3336, 0.5461], ["C", 0.1667, 0.5, 0.5318], ["C", 0.3333, 0.8333, 0.5318], ["C", 0.1667, 1.0, 0.5318], ["C", 0.3333, 0.3333, 0.5318], ["C", 0.5, 0.6667, 0.5318], ["C", 0.5, 0.1667, 0.5318], ["C", 0.6667, 0.5, 0.5318], ["C", 0.8333, 0.8333, 0.5318], ["C", 0.6667, 1.0, 0.5318], ["C", 0.8333, 0.3333, 0.5318], ["C", 0.0, 0.6667, 0.5318], ["C", 0.0, 0.1667, 0.5318], ["Si", 0.1667, 0.5, 0.4903], ["Si", 0.3333, 0.8333, 0.4903], ["Si", 0.1667, 1.0, 0.4903], ["Si", 0.3333, 0.3333, 0.4903], ["Si", 0.5, 0.6667, 0.4903], ["Si", 0.5, 0.1667, 0.4903], ["Si", 0.6667, 0.5, 0.4903], ["Si", 0.8333, 0.8333, 0.4903], ["Si", 0.6667, 1.0, 0.4903], ["Si", 0.8333, 0.3333, 0.4903], ["Si", 0.0, 0.6667, 0.4903], ["Si", 0.0, 0.1667, 0.4903], ["C", 0.1667, 0.6667, 0.4765], ["C", 0.3333, 0.0, 0.4765], ["C", 0.1667, 0.1667, 0.4765], ["C", 0.3333, 0.5, 0.4765], ["C", 0.5, 0.8333, 0.4765], ["C", 0.5, 0.3333, 0.4765], ["C", 0.6667, 0.6667, 0.4765], ["C", 0.8333, 0.0, 0.4765], ["C", 0.6667, 0.1667, 0.4765], ["C", 0.8333, 0.5, 0.4765], ["C", 0.0, 0.8333, 0.4765], ["C", 0.0, 0.3333, 0.4765], ["Si", 0.1667, 0.6667, 0.4351], ["Si", 0.3333, 0.0, 0.4351], ["Si", 0.1667, 0.1667, 0.4351], ["Si", 0.3333, 0.5, 0.4351], ["Si", 0.5, 0.8333, 0.4351], ["Si", 0.5, 0.3333, 0.4351], ["Si", 0.6667, 0.6667, 0.4351], ["Si", 0.8333, 0.0, 0.4351], ["Si", 0.6667, 0.1667, 0.4351], ["Si", 0.8333, 0.5, 0.4351], ["Si", 0.0, 0.8333, 0.4351], ["Si", 0.0, 0.3333, 0.4351], ["C", 1.0, 0.5, 0.4214], ["C", 0.1667, 0.8333, 0.4214], ["C", 0.0, 0.0, 0.4214], ["C", 0.1667, 0.3333, 0.4214], ["C", 0.3333, 0.6667, 0.4214], ["C", 0.3333, 0.1667, 0.4214], ["C", 0.5, 0.5, 0.4214], ["C", 0.6667, 0.8333, 0.4214], ["C", 0.5, 1.0, 0.4214], ["C", 0.6667, 0.3333, 0.4214], ["C", 0.8333, 0.6667, 0.4214], ["C", 0.8333, 0.1667, 0.4214], ["Si", 1.0, 0.5, 0.3799], ["Si", 0.1667, 0.8333, 0.3799], ["Si", 0.0, 0.0, 0.3799], ["Si", 0.1667, 0.3333, 0.3799], ["Si", 0.3333, 0.6667, 0.3799], ["Si", 0.3333, 0.1667, 0.3799], ["Si", 0.5, 0.5, 0.3799], ["Si", 0.6667, 0.8333, 0.3799], ["Si", 0.5, 1.0, 0.3799], ["Si", 0.6667, 0.3333, 0.3799], ["Si", 0.8333, 0.6667, 0.3799], ["Si", 0.8333, 0.1667, 0.3799], ["C", 0.1667, 0.6667, 0.3661], ["C", 0.3333, 0.0, 0.3661], ["C", 0.1667, 0.1667, 0.3661], ["C", 0.3333, 0.5, 0.3661], ["C", 0.5, 0.8333, 0.3661], ["C", 0.5, 0.3333, 0.3661], ["C", 0.6667, 0.6667, 0.3661], ["C", 0.8333, 0.0, 0.3661], ["C", 0.6667, 0.1667, 0.3661], ["C", 0.8333, 0.5, 0.3661], ["C", 0.0, 0.8333, 0.3661], ["C", 0.0, 0.3333, 0.3661], ["H", 0.1667, 0.6667, 0.3426], ["H", 0.3333, 0.0, 0.3426], ["H", 0.1667, 0.1667, 0.3426], ["H", 0.3333, 0.5, 0.3426], ["H", 0.5, 0.8333, 0.3426], ["H", 0.5, 0.3333, 0.3426], ["H", 0.6667, 0.6667, 0.3426], ["H", 0.8333, 0.0, 0.3426], ["H", 0.6667, 0.1667, 0.3426], ["H", 0.8333, 0.5, 0.3426], ["H", 0.0, 0.8333, 0.3426], ["H", 0.0, 0.3333, 0.3426], ["Si", 0.0071, 0.5044, 0.9978], ["Si", 0.1613, 0.8352, 0.0001], ["Si", 0.0001, 0.0063, 0.0001], ["Si", 0.1711, 0.3346, 0.0014], ["Si", 0.3313, 0.6716, 0.9999], ["Si", 0.3347, 0.1673, 0.0007], ["Si", 0.5018, 0.5102, 0.0024], ["Si", 0.6664, 0.8366, 0.0005], ["Si", 0.5007, 0.0042, 0.0003], ["Si", 0.6602, 0.3379, 0.998], ["Si", 0.8293, 0.6713, 0.9989], ["Si", 0.8308, 0.1747, 0.998], ["C", 0.1654, 0.6698, 0.0139], ["C", 0.3317, 0.0011, 0.0142], ["C", 0.1685, 0.1677, 0.0143], ["C", 0.3323, 0.5052, 0.0142], ["C", 0.4995, 0.8356, 0.0135], ["C", 0.498, 0.3382, 0.0139], ["C", 0.6686, 0.6723, 0.0158], ["C", 0.8325, 0.007, 0.0125], ["C", 0.6664, 0.1741, 0.013], ["C", 0.8348, 0.5028, 0.0102], ["C", 0.9957, 0.8366, 0.0132], ["C", 0.0018, 0.3359, 0.0124], ["Si", 0.1663, 0.6669, 0.055], ["Si", 0.3328, 0.9999, 0.0552], ["Si", 0.1671, 0.1663, 0.0554], ["Si", 0.333, 0.5013, 0.0554], ["Si", 0.4995, 0.8332, 0.055], ["Si", 0.4997, 0.3337, 0.0552], ["Si", 0.6675, 0.6679, 0.0559], ["Si", 0.833, 0.0014, 0.0546], ["Si", 0.6668, 0.1684, 0.0546], ["Si", 0.8338, 0.5002, 0.0538], ["Si", 0.9987, 0.8336, 0.0548], ["Si", 1.0, 0.3337, 0.0545], ["C", 0.1667, 0.5, 0.0689], ["C", 0.3333, 0.8333, 0.0689], ["C", 0.1667, 1.0, 0.0689], ["C", 0.3333, 0.3333, 0.0689], ["C", 0.5, 0.6667, 0.0689], ["C", 0.5, 0.1667, 0.0689], ["C", 0.6667, 0.5, 0.0689], ["C", 0.8333, 0.8333, 0.0689], ["C", 0.6667, 1.0, 0.0689], ["C", 0.8333, 0.3333, 0.0689], ["C", 0.0, 0.6667, 0.0689], ["C", 0.0, 0.1667, 0.0689], ["Si", 0.1667, 0.5, 0.1104], ["Si", 0.3333, 0.8333, 0.1104], ["Si", 0.1667, 1.0, 0.1104], ["Si", 0.3333, 0.3333, 0.1104], ["Si", 0.5, 0.6667, 0.1104], ["Si", 0.5, 0.1667, 0.1104], ["Si", 0.6667, 0.5, 0.1104], ["Si", 0.8333, 0.8333, 0.1104], ["Si", 0.6667, 1.0, 0.1104], ["Si", 0.8333, 0.3333, 0.1104], ["Si", 0.0, 0.6667, 0.1104], ["Si", 0.0, 0.1667, 0.1104], ["C", 0.1667, 0.6667, 0.1242], ["C", 0.3333, 0.0, 0.1242], ["C", 0.1667, 0.1667, 0.1242], ["C", 0.3333, 0.5, 0.1242], ["C", 0.5, 0.8333, 0.1242], ["C", 0.5, 0.3333, 0.1242], ["C", 0.6667, 0.6667, 0.1242], ["C", 0.8333, 0.0, 0.1242], ["C", 0.6667, 0.1667, 0.1242], ["C", 0.8333, 0.5, 0.1242], ["C", 0.0, 0.8333, 0.1242], ["C", 0.0, 0.3333, 0.1242], ["Si", 0.1667, 0.6667, 0.1656], ["Si", 0.3333, 0.0, 0.1656], ["Si", 0.1667, 0.1667, 0.1656], ["Si", 0.3333, 0.5, 0.1656], ["Si", 0.5, 0.8333, 0.1656], ["Si", 0.5, 0.3333, 0.1656], ["Si", 0.6667, 0.6667, 0.1656], ["Si", 0.8333, 0.0, 0.1656], ["Si", 0.6667, 0.1667, 0.1656], ["Si", 0.8333, 0.5, 0.1656], ["Si", 0.0, 0.8333, 0.1656], ["Si", 0.0, 0.3333, 0.1656], ["C", 1.0, 0.5, 0.1792], ["C", 0.1667, 0.8333, 0.1792], ["C", 0.0, 0.0, 0.1792], ["C", 0.1667, 0.3333, 0.1792], ["C", 0.3333, 0.6667, 0.1792], ["C", 0.3333, 0.1667, 0.1792], ["C", 0.5, 0.5, 0.1792], ["C", 0.6667, 0.8333, 0.1792], ["C", 0.5, 1.0, 0.1792], ["C", 0.6667, 0.3333, 0.1792], ["C", 0.8333, 0.6667, 0.1792], ["C", 0.8333, 0.1667, 0.1792], ["Si", 1.0, 0.5, 0.2207], ["Si", 0.1667, 0.8333, 0.2207], ["Si", 0.0, 0.0, 0.2207], ["Si", 0.1667, 0.3333, 0.2207], ["Si", 0.3333, 0.6667, 0.2207], ["Si", 0.3333, 0.1667, 0.2207], ["Si", 0.5, 0.5, 0.2207], ["Si", 0.6667, 0.8333, 0.2207], ["Si", 0.5, 1.0, 0.2207], ["Si", 0.6667, 0.3333, 0.2207], ["Si", 0.8333, 0.6667, 0.2207], ["Si", 0.8333, 0.1667, 0.2207], ["C", 0.1667, 0.6667, 0.2346], ["C", 0.3333, 0.0, 0.2346], ["C", 0.1667, 0.1667, 0.2346], ["C", 0.3333, 0.5, 0.2346], ["C", 0.5, 0.8333, 0.2346], ["C", 0.5, 0.3333, 0.2346], ["C", 0.6667, 0.6667, 0.2346], ["C", 0.8333, 0.0, 0.2346], ["C", 0.6667, 0.1667, 0.2346], ["C", 0.8333, 0.5, 0.2346], ["C", 0.0, 0.8333, 0.2346], ["C", 0.0, 0.3333, 0.2346], ["H", 0.1667, 0.6667, 0.258], ["H", 0.3333, 0.0, 0.258], ["H", 0.1667, 0.1667, 0.258], ["H", 0.3333, 0.5, 0.258], ["H", 0.5, 0.8333, 0.258], ["H", 0.5, 0.3333, 0.258], ["H", 0.6667, 0.6667, 0.258], ["H", 0.8333, 0.0, 0.258], ["H", 0.6667, 0.1667, 0.258], ["H", 0.8333, 0.5, 0.258], ["H", 0.0, 0.8333, 0.258], ["H", 0.0, 0.3333, 0.258], ["O", 0.7169, 0.5705, 0.7913], ["Si", 0.7213, 0.6507, 0.7607], ["O", 0.8173, 0.825, 0.7659], ["Si", 0.5311, 0.0891, 0.8987], ["O", 0.1142, 0.1357, 0.6807], ["O", 0.2766, 0.7207, 0.6977], ["O", 0.0515, 0.5101, 0.848], ["O", 0.8173, 0.2713, 0.739], ["O", 0.5135, 0.6794, 0.6809], ["O", 0.4086, 0.3688, 0.9267], ["O", 0.3257, 0.6442, 0.6377], ["O", 0.8695, 0.3223, 0.9077], ["O", 0.4891, 0.0168, 0.8129], ["O", 0.349, 0.1661, 0.9637], ["Si", 0.2122, 0.6211, 0.7279], ["O", 0.5429, 0.3027, 0.8089], ["O", 0.9041, 0.912, 0.818], ["Si", 0.2439, 0.2877, 0.6702], ["O", 0.4799, 0.5096, 0.6366], ["Si", 0.954, 0.3022, 0.72], ["O", 0.9819, 0.8996, 0.9164], ["O", 0.5293, 0.1543, 0.7616], ["O", 0.6921, 0.9549, 0.8396], ["O", 0.6302, 0.666, 0.9162], ["O", 0.7756, 0.4702, 0.8409], ["Zn", 0.1046, 0.9479, 0.6644], ["Si", 0.2504, 0.3485, 0.9332], ["O", 0.2114, 0.7103, 0.8071], ["O", 0.8754, 0.0741, 0.9197], ["Zn", 0.9005, 0.4211, 0.8162], ["O", 0.0127, 0.0302, 0.9647], ["O", 0.504, 0.0106, 0.9654], ["Si", 0.8188, 0.5045, 0.6486], ["O", 0.5168, 0.5389, 0.9671], ["O", 0.3899, 0.2883, 0.6815], ["O", 0.278, 0.4482, 0.6805], ["Zn", 0.138, 0.2231, 0.8703], ["O", 0.8464, 0.6177, 0.8925], ["O", 0.6791, 0.8264, 0.6372], ["Si", 0.8525, 0.6807, 0.6999], ["O", 0.641, 0.0634, 0.9172], ["O", 0.69, 0.3528, 0.6356], ["O", 0.5039, 0.9937, 0.6386], ["O", 0.8237, 0.645, 0.634], ["O", 0.1696, 0.6842, 0.9153], ["O", 0.6511, 0.9504, 0.6853], ["Zn", 0.1325, 0.6819, 0.6667], ["Si", 0.1438, 0.1688, 0.747], ["Si", 0.847, 0.9577, 0.8463], ["O", 0.0273, 0.7733, 0.6933], ["O", 0.5548, 0.5836, 0.75], ["Si", 0.6538, 0.4672, 0.8201], ["O", 0.3121, 0.5791, 0.7475], ["O", 0.1673, 0.0517, 0.7307], ["O", 0.0656, 0.4808, 0.7179], ["O", 0.8251, 0.1531, 0.6348], ["O", 0.3007, 0.3205, 0.7501], ["O", 0.2907, 0.7664, 0.8618], ["Si", 0.5659, 0.1735, 0.7951], ["O", 0.1571, 0.8235, 0.6373], ["Zn", 0.191, 0.8977, 0.7233], ["O", 0.2187, 0.4734, 0.9209], ["Zn", 0.634, 0.2207, 0.7272], ["Si", 0.9993, 0.0447, 0.9303], ["O", 0.7291, 0.2088, 0.8128], ["Zn", 0.9569, 0.1322, 0.66], ["O", 0.3187, 0.6704, 0.9632], ["O", 0.8001, 0.673, 0.9633], ["O", 0.9759, 0.513, 0.6388], ["O", 0.8279, 0.1976, 0.9625], ["O", 0.1498, 0.8317, 0.9649], ["O", 0.1797, 0.7338, 0.7487], ["Si", 0.2253, 0.8042, 0.8894], ["Si", 0.6279, 0.0626, 0.8348], ["O", 0.1925, 0.3295, 0.966], ["Zn", 0.4391, 0.8941, 0.6768], ["Si", 0.4818, 0.2804, 0.942], ["Si", 0.2137, 0.6356, 0.8382], ["O", 0.0633, 0.0852, 0.7778], ["O", 0.9875, 0.9835, 0.6358], ["Si", 0.9387, 0.7912, 0.889], ["O", 0.514, 0.2199, 0.9119], ["O", 0.0411, 0.226, 0.7332], ["Si", 0.6691, 0.8179, 0.6729], ["O", 0.7887, 0.7831, 0.6876], ["O", 0.9663, 0.5346, 0.7821], ["Zn", 0.8907, 0.4658, 0.8805], ["O", 0.6285, 0.3432, 0.9619], ["O", 0.9073, 0.2487, 0.6863], ["O", 0.802, 0.5254, 0.6828], ["O", 0.1872, 0.3054, 0.6363], ["Si", 0.3836, 0.4696, 0.8309], ["O", 0.561, 0.5278, 0.8405], ["O", 0.0389, 0.5086, 0.9617], ["Si", 0.6558, 0.6752, 0.9503], ["Si", 0.095, 0.6967, 0.7822], ["Zn", 0.6539, 0.6008, 0.8805], ["Si", 0.3974, 0.5682, 0.6584], ["Si", 0.1818, 0.5815, 0.9408], ["O", 0.3882, 0.4763, 0.7956], ["Si", 0.4172, 0.1571, 0.6717], ["O", 0.3105, 0.9934, 0.6846], ["O", 0.0545, 0.8261, 0.7846], ["O", 0.2981, 0.3223, 0.8481], ["Zn", 0.3272, 0.9305, 0.948], ["O", 0.3611, 0.1518, 0.6371], ["O", 0.8294, 0.825, 0.8685], ["Si", 0.3861, 0.4873, 0.7603], ["O", 0.667, 0.8217, 0.9647], ["O", 0.9524, 0.1131, 0.8589], ["O", 0.3321, 0.5827, 0.8393], ["O", 0.3625, 0.9504, 0.9039], ["Si", 0.8075, 0.1774, 0.9268], ["O", 0.1461, 0.1914, 0.9158], ["O", 0.0995, 0.8327, 0.8769], ["O", 0.8059, 0.6274, 0.7332], ["Si", 0.9649, 0.9151, 0.7858], ["O", 0.5742, 0.1956, 0.6859], ["O", 0.5813, 0.1098, 0.8649], ["Zn", 0.7116, 0.1499, 0.6679]]}, "definitions": "The barrier for holes is the channel's valence edge less the insulator's, and that for electrons is the insulator's conduction edge less the channel's. By our own rule, the glass's valence edge passes over one filled level for every 20 anions, which in oxides usually puts it 0.2 to 0.7 eV under the highest, and with nitrogen can put it further. Its conduction edge passes over up to as many empty levels that are spread over fewer than ten atoms.", "run_times": ["r²SCAN and HSE06 on the channel's crystal (8 atoms): 8 s on 16 vCPUs (Intel Xeon).", "melt, quench and vibrations of the glass with PET-MAD, 6 runs (119 atoms): 2,493 to 3,565 s each on 4 vCPUs (AMD EPYC).", "r²SCAN relaxation of the glass in the DFT code, 6 runs (119 atoms): 314 to 859 s each on 16 vCPUs (AMD EPYC).", "levels of the glass in the DFT code, once with HSE06 and twice with dielectric-dependent PBE0, 6 runs (119 atoms): 268 to 503 s each on 16 vCPUs (AMD EPYC, Intel Xeon).", "melt and quench of the insulator on the channel with PET-MAD, 10 runs (288 atoms): 890 to 1,532 s each on 16 vCPUs (AMD EPYC, Intel Xeon).", "r²SCAN relaxation of the stack in the DFT code, 10 runs (384 atoms): 181 to 526 s each on 16 vCPUs (AMD EPYC, Intel Xeon)."]}